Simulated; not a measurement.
{"formula": "HfCu6Zn5", "space_group": "Cmmm", "property": "plasma frequency and Fermi velocity", "method": {"name": "r²SCAN", "program": "The DFT code and BoltzTraP2 26.3.1", "known_error": "In our tests on 28 metals, its plasma frequencies missed the measured ones by 13% in the median and were mostly too high, most of all in the magnets Fe and FeSn, at 1.7 and 2.6 times the measured."}, "notes": ["BoltzTraP2 interpolated the bands from 974 irreducible k-points. The sums over the Fermi surface are at 300 K, without spin–orbit coupling. The plasma frequency is Drude's, unscreened. All electrons are taken to have one mean free path λ, which isn't calculated. Correlations that make electrons heavier are left out."], "values": {"plasma_frequency_eV": 4.85, "rms_fermi_velocity_1e5_m_per_s": 7.02, "resistivity_times_mean_free_path_1e-16_ohm_m2": 15.8, "lowest_plasma_frequency_eV": 3.7, "highest_plasma_frequency_eV": 5.76, "resistivity_times_mean_free_path_along_best_axis_1e-16_ohm_m2": 10.8, "resistivity_times_mean_free_path_along_worst_axis_1e-16_ohm_m2": 26.3}, "structure": {"cell": {"a": 4.25, "b": 12.618, "c": 5.908}, "sites": [["Hf", "2a", 0, 0, 0], ["Cu", "4l", 0, 0.5, 0.2625], ["Cu", "8n", 0, 0.1742, 0.262], ["Zn", "2d", 0, 0, 0.5], ["Zn", "4i", 0, 0.3344, 0], ["Zn", "4j", 0, 0.3395, 0.5]], "relaxed_in": "r²SCAN", "starting_structure": "a calculated one from the Alexandria database"}, "ground_state": {"method": "r²SCAN", "program": "dft", "energy_above_hull_meV_per_atom": 65, "magnetic_order": "none"}, "notes_on_the_results": {"notes": ["The plasma frequency is 5.76 eV along a, 4.87 along c and 3.70 along b, with a root mean square of 4.85. On their own k-mesh, these sums have 0.24 states per eV and atom at the Fermi level.", "The resistivity times λ is 10.8 × 10⁻¹⁶ Ω m² along a, 16.9 along c and 26.3 along b, with a harmonic mean of 15.8.", "The remaining notes are on the crystal's structure and ground state.", "The crystal's relaxation began in space group P2/m with 12 atoms in the primitive cell, and ended within 0.03 Å of the higher symmetry of space group Cmmm."]}, "run_times": {"this_property": ["r²SCAN single point with band energies, 5 runs (12 atoms, 300 k-points): from 21 s (bands at 150 k-points) to 43 s (bands at 974 k-points) on 16 vCPUs (Intel Xeon), summing to 2.8 min.", "BoltzTraP2, band interpolation and Boltzmann transport, 3 runs (12 atoms, 6 bands): from 8 s (150 irreducible k-points) to 11 s (974 irreducible k-points) on 4 vCPUs (AMD EPYC), summing to 27 s.", "Together these used 47 vCPU-minutes."]}}